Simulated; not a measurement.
{"formula": "Ba12FeSi3S20", "space_group": "Pm", "property": "band gap", "method": {"name": "HSE06, without phonons or spin–orbit coupling", "program": "dft", "known_error": "In our tests on 44 magnetic insulators of 3d metals, HSE06 missed the measured gap, mostly an edge of absorption, by 0.7 eV on average, and was usually too wide."}, "notes": ["Whether the gap is direct is judged in the zone of the magnetic cell, which is twice as large as the crystal's primitive cell and folds its bands.", "HSE06 can open a false gap in a magnetic chalcogenide, pnictide or intermetallic compound of V, Cr, Fe, Co or Ni that is really a metal, or make a real gap far too wide: in one of our tests three times the measured one.", "The remaining notes are on the crystal's structure and ground state.", "r²SCAN+rVV10 can choose the wrong magnetic order, or give one to a crystal that really has none."], "values": {"band_gap_eV": 0.99, "gap_type": "indirect, but nearly direct", "least_direct_gap_eV": 1.0}, "structure": {"cell": {"a": 8.536, "b": 9.531, "c": 11.88, "beta": 91.11}, "sites": [["Ba", "1a", 0, 0, 0], ["Ba", "1a", 0.2923, 0, 0.4903], ["Ba", "1b", 0.4936, 0.5, 0.4511], ["Ba", "1b", 0.7765, 0.5, 0.9513], ["Ba", "2c", 0.3134, 0.273, 0.792], ["Ba", "2c", 0.4733, 0.2294, 0.1582], ["Ba", "2c", 0.8011, 0.2374, 0.6514], ["Ba", "2c", 0.9656, 0.2696, 0.2947], ["Fe", "1a", 0.7049, 0, 0.3831], ["Si", "1a", 0.5808, 0, 0.8753], ["Si", "1b", 0.0811, 0.5, 0.5718], ["Si", "1b", 0.1962, 0.5, 0.0706], ["S", "1a", 0.0641, 0, 0.7252], ["S", "1a", 0.2095, 0, 0.2382], ["S", "1a", 0.3691, 0, 0.9643], ["S", "1a", 0.5362, 0, 0.6989], ["S", "1a", 0.7581, 0, 0.2007], ["S", "1a", 0.9223, 0, 0.4865], ["S", "1b", 0.0383, 0.5, 0.748], ["S", "1b", 0.2398, 0.5, 0.2472], ["S", "1b", 0.406, 0.5, 0.9804], ["S", "1b", 0.5672, 0.5, 0.71], ["S", "1b", 0.7101, 0.5, 0.2058], ["S", "1b", 0.8693, 0.5, 0.4785], ["S", "2c", 0.0756, 0.3143, 0.0275], ["S", "2c", 0.2007, 0.3142, 0.5308], ["S", "2c", 0.5799, 0.1952, 0.4217], ["S", "2c", 0.7019, 0.1852, 0.918]], "relaxed_in": "r²SCAN+rVV10", "starting_structure": "a calculated one from the Materials Project"}, "ground_state": {"method": "r²SCAN+rVV10", "program": "dft", "energy_above_hull_meV_per_atom": 4, "band_gap_eV": 0.43, "magnetic_order": "antiferromagnetic"}, "run_times": {"this_property": ["HSE06 single point with band energies, 2 runs (72 atoms, 4 k-points, bands at 3 k-points, spin-polarised): 3.2 to 3.4 min each on 32 vCPUs (AMD EPYC).", "PBEsol+U single point, 4 runs (72 atoms, 2 k-points, spin-polarised): 44 to 68 s each on 4 vCPUs (AMD EPYC), summing to 3.6 min.", "PBEsol+U search for the lowest filling of the orbitals (72 atoms, 2 k-points, spin-polarised, light settings): 2.0 min on 4 vCPUs (AMD EPYC).", "Together these used 3.9 vCPU-hours."]}}